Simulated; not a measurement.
{"formula": "CsKSeS", "space_group": "P3m1", "property": "relaxed structure and formation energy", "method": {"name": "r²SCAN+rVV10", "program": "dft"}, "notes": ["A learned potential took the relaxation's first steps, and DFT finished it. No distortion of lower symmetry was looked for, except any that an order of spins or orbitals brings, so the crystal may be unstable against one.", "The hull is built from a list of measured and predicted phases of these elements, in the same method. Most of those were relaxed by a learned potential and then loosely by DFT, which in a few left the potential's cell as it was.", "The formation energy is relative to bcc Cs, bcc K, trigonal Se and orthorhombic S₈.", "Our list of phases has no other structure of this formula, so none was compared.", "The gap in r²SCAN+rVV10 is typically 20 to 30% too narrow, by our tests."], "values": {"formation_energy_eV_per_atom": -1.119, "energy_above_hull_meV_per_atom": 30, "cohesive_energy_eV_per_atom": 2.99, "band_gap_eV": 1.42, "gap_is_direct": false, "least_direct_gap_eV": 1.63, "density_g_per_cm3": 3.18, "volume_Å3_per_atom": 36.92, "magnetic_order": "none", "dimensions_of_bonding": 3, "is_polar": true, "nearest_neighbours_Å": {"Se–S": 2.28, "K–S": 3.2, "Cs–S": 3.56}, "neighbours": {"Cs": "3 S at 3.56 Å and 3 Se at 3.66 Å [distorted CsS₃Se₃ trigonal prism]", "K": "3 S at 3.20 Å and 3 Se at 3.26 Å", "Se": "1 S at 2.28 Å, 3 K at 3.26 Å and 3 Cs at 3.66 Å", "S": "1 Se at 2.28 Å, 3 K at 3.20 Å and 3 Cs at 3.56 Å"}, "lowest_mixture_of_other_formulas": [{"formula": "Cs2Se2", "space_group": "Pbam", "share_of_atoms": 0.5, "formation_energy_eV_per_atom": -1.179, "structure_is_by_analogy": true}, {"formula": "K2S2", "space_group": "P-62m", "share_of_atoms": 0.5, "formation_energy_eV_per_atom": -1.119, "structure_is_from": "the Materials Project"}], "energy_above_that_mixture_meV_per_atom": 30}, "structure": {"cell": {"a": 5.229, "c": 6.238}, "sites": [["Cs", "1a", 0, 0, 0], ["K", "1b", "1/3", "2/3", 0.4724], ["Se", "1c", "2/3", "1/3", 0.6684], ["S", "1c", "2/3", "1/3", 0.3032]], "relaxed_in": "r²SCAN+rVV10", "before_relaxation": {"source": "a calculated one from the Alexandria database", "space_group": "P3m1", "cell": {"a": 5.313, "c": 6.409}, "sites": [["Cs", "1a", 0, 0, 0], ["K", "1b", "1/3", "2/3", 0.4764], ["Se", "1c", "2/3", "1/3", 0.6667], ["S", "1c", "2/3", "1/3", 0.3085]]}}, "notes_on_the_results": {"notes": ["No moments survive from a start with parallel spins.", "The band gap is indirect, from Γ to A. The least direct gap lies at A."], "on_the_method": {"known_error": "On compounds with a large volume per atom in our tests, it missed measured formation enthalpies by 0.06 eV per atom and volumes by 1.7% on average. Its competing phases and elements may have used any of our builds. Put on one zero, their energies agreed within 0.13 meV per atom in nine of ten, but about one magnetic run in fifty ended in another state."}}, "run_times": {"relaxation_and_ground_state": ["The learned potential PET-MAD, first guess at the structure, which DFT may not use (4 atoms): 12 s on 4 vCPUs (Intel Xeon).", "r²SCAN+rVV10 single point (4 atoms, 72 k-points, spin-polarised): 6 s on 4 vCPUs (AMD EPYC).", "r²SCAN+rVV10 relaxation, 2 runs (4 atoms): 5 s (288 k-points, 2 steps) and 14 s (72 k-points, 6 steps) on 4 vCPUs.", "r²SCAN+rVV10 single point with band energies, 2 runs (4 atoms, 100 k-points): 5 s (bands at 29 k-points) and 6 s (bands at 78 k-points) on 4 vCPUs (AMD EPYC).", "Together these used 3.2 vCPU-minutes."]}}